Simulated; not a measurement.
{"formula": "Na3FeO3", "space_group": "Cc", "property": "magnetic ordering temperature, exchange couplings and magnons", "method": {"name": "r²SCAN linear response, with a classical Monte Carlo", "program": "The DFT code and UppASD 6.0.2", "known_error": "On insulators it came within a fifth of the measured ordering temperature for 10 of 16 in our first test, but within a quarter for only 3 of 11 in a second, where it gave 0.5 to 5 times the measured one."}, "notes": ["The spins are turned slightly, with all the electrons free to relax, and the energy is mapped on E = −Σ J e·e over pairs of unit vectors, so a positive J favours parallel spins.", "The response is on a k-mesh of 45 points, with 292 empty bands and a smearing of 0.05 eV.", "The response leaves out the U with which the crystal was relaxed.", "The Curie–Weiss temperature is much rougher than an ordering temperature, and can have the wrong sign where couplings compete.", "A coupling's neighbours are the number of such pairs that an atom of its first site has, on average.", "With the same couplings, quantum spins S would have mean-field and Curie–Weiss temperatures (S + 1)/S times as large as these classical ones.", "For Cr, Mn, Fe and Ni, r²SCAN's couplings are about 1.1 to 1.7 times too strong (judging by Alaei et al., arXiv:2504.15764). Classical spins order too low, which partly hides that in the temperature.", "An element's sites are numbered as they come in the structure.", "The remaining notes are on the crystal's structure and ground state.", "A real form can lie above another if it is made at high pressure or temperature. DFT can also misrank two forms, as r²SCAN puts rutile above anatase, and hcp Co above bcc.", "In our tests on oxides, the gap in r²SCAN with a U missed measured ones by 0.5 eV on average, and was about as often too wide as too narrow.", "r²SCAN+U can choose the wrong magnetic order, or give one to a crystal that really has none."], "structure": {"cell": {"a": 13.175, "b": 10.675, "c": 6.1, "beta": 116.8}, "sites": [["Na", "4a", 0, 0.0248, 0], ["Na", "4a", 0.0176, 0.4777, 0.4135], ["Na", "4a", 0.1231, 0.2899, 0.881], ["Na", "4a", 0.2524, 0.0444, 0.9303], ["Na", "4a", 0.2616, 0.4727, 0.6589], ["Na", "4a", 0.3627, 0.2361, 0.3667], ["Fe", "4a", 0.1334, 0.2383, 0.3487], ["Fe", "4a", 0.3881, 0.2632, 0.9256], ["O", "4a", 0.1417, 0.4022, 0.2495], ["O", "4a", 0.1804, 0.1258, 0.1767], ["O", "4a", 0.2339, 0.2315, 0.69], ["O", "4a", 0.3851, 0.3991, 0.1103], ["O", "4a", 0.438, 0.1236, 0.128], ["O", "4a", 0.4802, 0.3041, 0.7692]], "relaxed_in": "r²SCAN+U (U = 2.5 eV on Fe)", "starting_structure": "a measured one from the Crystallography Open Database"}, "values": {"curie_temperature_K": null, "mean_field_temperature_K": 680, "curie_weiss_temperature_K": -665, "model_keeps_the_order": true, "magnon_bandwidth_meV": 74, "mean_spins_with_what_they_induce_μB": {"Fe1": 4.8, "Fe2": 4.8}, "chief_couplings": [{"pair": "Fe1–Fe2", "distance_Å": 3.47, "neighbours": 1, "spins": "opposed", "J_meV": -81.1}, {"pair": "Fe1–Fe2", "distance_Å": 3.61, "neighbours": 1, "spins": "opposed", "J_meV": -90.8}, {"pair": "Fe1–Fe2", "distance_Å": 5.94, "neighbours": 1, "spins": "opposed", "J_meV": -0.9}, {"pair": "Fe2–Fe2", "distance_Å": 5.89, "neighbours": 2, "spins": "parallel", "J_meV": 1.0}]}, "ground_state": {"method": "r²SCAN+U", "program": "dft", "energy_above_hull_meV_per_atom": 7, "magnetic_order": "ferrimagnetic"}, "notes_on_the_results": {"notes": ["In this calculation it is an insulator. The moments on O1 (0.23 μB), O2 (0.21 μB), O4 (0.23 μB) and O5 (0.22 μB) count as induced, and not as spins.", "All of one atom's couplings add up to: Fe1 +175, Fe2 +176 meV. In such a sum each counts as positive where it favours this order. The model fades them out between 7 and 14 Å, and each sum is of the faded ones, though the chief couplings are given whole. In the model, parallel spins lie 174 meV per spin above this order, with the structure held.", "In the model this order is stable against every small turn, so no spiral, canting or other order lies lower.", "In a classical Monte Carlo (UppASD) it orders at 114 K, against 680 K in mean field. In one direction the order has next to no stiffness, so the Monte Carlo's figure depends much on the shape of the sample that was simulated, and isn't given as a value.", "The magnons are from linear spin-wave theory without anisotropy, and long waves travel at 33 km/s in the fastest direction and 2.9 in the slowest.", "The remaining notes are on the crystal's structure and ground state.", "The crystal lies 7 meV per atom above another structure of this formula, a measured one (COD 1534968) in space group P2_1/c.", "Its opposed Fe moments are equal, as in an antiferromagnet, and it counts as ferrimagnetic only because no symmetry relates their sites."]}, "run_times": {"this_property": ["r²SCAN single point (28 atoms, 45 k-points, spin-polarised, light settings): 16 s on 16 vCPUs (AMD EPYC).", "r²SCAN single point with exchange couplings (28 atoms, 45 k-points, spin-polarised): 3.8 min on 16 vCPUs (AMD EPYC).", "UppASD, classical Heisenberg Monte Carlo temperature scan with the model's ground state and spin waves (4 spins and 254 couplings per cell, supercells of some thousands of spins): 15 s on 16 vCPUs (Intel Xeon).", "Together these used 69 vCPU-minutes."]}}